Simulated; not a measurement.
{"formula": "VO3H", "space_group": "P2_1/m", "property": "band gap", "method": {"name": "HSE06, without phonons or spin–orbit coupling, but for the values that name the coupling", "program": "dft", "known_error": "In our tests on 25 oxides of early transition metals to which it gave 2 to 4 eV, HSE06 missed the measured gap, mostly an edge of absorption, by 0.4 eV on average, and was usually too wide."}, "notes": ["HSE06's band edges were sought on its k-mesh, at points where the ground state's bands lie at or near their edges, and where its own levels pointed to a narrower gap. So a place that symmetry doesn't fix is usually taken from those bands, and is only rough.", "Coordinates of k are in the reciprocal axes of the conventional cell."], "caution": "The crystal's structure or ground state is in some doubt; see the notes after the results.", "structure": {"cell": {"a": 4.9, "b": 8.516, "c": 8.118, "beta": 113.31}, "sites": [["V", "2e", 0.1327, 0.25, 0.0741], ["V", "4f", 0.2801, 0.5537, 0.8103], ["O", "2e", 0.6293, 0.25, 0.2637], ["O", "2e", 0.628, 0.25, 0.57], ["O", "2e", 0.7997, 0.25, 0.9305], ["O", "4f", 0.086, 0.1017, 0.2381], ["O", "4f", 0.3193, 0.0901, 1.001], ["O", "4f", 0.2924, 0.0555, 0.6535], ["H", "2e", 0.6246, 0.25, 0.4409], ["H", "4f", 0.5186, 0.1581, 0.5908]], "relaxed_in": "r²SCAN+rVV10", "starting_structure": "a calculated one from the Alexandria database"}, "values": {"band_gap_eV": 3.45, "gap_type": "indirect", "valence_top_at": "Γ", "conduction_bottom_at": "zone-boundary point k = (0.5, 0, −0.5)", "least_direct_gap_eV": 3.61, "least_direct_gap_at": "near k = (0.35, 0, −0.08)", "band_gap_with_spin_orbit_eV": 3.45}, "ground_state": {"method": "r²SCAN+rVV10", "program": "dft", "energy_above_hull_meV_per_atom": 19, "band_gap_eV": 2.3, "magnetic_order": "none"}, "notes_on_the_results": {"notes": ["Spin–orbit coupling doesn't change the gap in r²SCAN on this structure, and so is taken not to change HSE06's.", "The remaining notes are on the crystal's structure and ground state.", "The crystal's relaxation moved far from the starting structure."]}, "run_times": {"this_property": ["HSE06 single point with band energies (30 atoms, 36 k-points, bands at 9 k-points): 35 s on 16 vCPUs (Intel Xeon).", "r²SCAN single point (30 atoms, 36 k-points): 22 s on 4 vCPUs (Intel Xeon).", "r²SCAN single point (30 atoms, 144 k-points): 18 s on 16 vCPUs (Intel Xeon).", "r²SCAN single point with band energies, 2 runs (30 atoms, 36 k-points): 12 s (bands at 55 k-points) and 19 s (bands at 83 k-points) on 16 vCPUs (Intel Xeon).", "r²SCAN+SOC single point with band energies (30 atoms, 36 k-points, with a search for the band edges over many further k-points): 28 s on 16 vCPUs (Intel Xeon).", "Together these used 31 vCPU-minutes.", "Of these, the runs added for a study of the band edges with spin–orbit coupling (methods run: r²SCAN, r²SCAN+SOC) used 22 vCPU-minutes.", "A calculation may also rest on runs that weren't added for it."]}}